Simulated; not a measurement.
{"formula": "MnPt3Cu", "space_group": "Cmcm", "property": "altermagnetism and spin splitting", "method": {"name": "r²SCAN", "program": "dft", "known_error": "Its classing of a given order agreed with a second analysis for all 137 antiferromagnets in our tests, so it is as sure as the calculated order and structure."}, "notes": ["These values belong to the calculated collinear order, which may well not be the real one, and another order would have others.", "In the calculated order, spins are opposed in half of the Mn–Mn pairs at 3.90 Å and in half at 4.60 Å. The real crystal's pattern can be another.", "The values leave out spin–orbit coupling.", "The remaining notes are on the crystal's structure and ground state.", "r²SCAN can give a metal moments that are too large, or that the real one lacks, and can choose the wrong order."], "caution": "The crystal's structure or ground state is in some doubt; see the notes after the results.", "structure": {"cell": {"a": 3.909, "b": 18.75, "c": 3.899}, "sites": [["Mn", "4c", 0, 0.1519, 0.25], ["Pt", "4c", 0, 0.5544, 0.25], ["Pt", "4c", 0, 0.7499, 0.25], ["Pt", "4c", 0, 0.9442, 0.25], ["Cu", "4c", 0, 0.3484, 0.25]], "relaxed_in": "r²SCAN", "starting_structure": "a calculated one from the Alexandria database"}, "values": {"is_altermagnet": false, "largest_spin_moment_within_a_sphere_μB": 3.93}, "ground_state": {"method": "r²SCAN", "program": "dft", "energy_above_hull_meV_per_atom": 32, "magnetic_order": "antiferromagnetic"}, "notes_on_the_results": {"notes": ["It isn't an altermagnet, since a translation takes one spin's atoms to the other's, which makes the two spins' bands the same at every k-point. None of the orders that were searched is one.", "The remaining notes are on the crystal's structure and ground state.", "A non-collinear magnetic order, of which none was calculated, is likely to be lower."]}}